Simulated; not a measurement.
{"formula": "Na3Sc2(BO3)3", "space_group": "R-3c", "property": "refractive index and optical absorption", "method": {"name": "r²SCAN by independent particles, moved to HSE06's gap, without excitons, local fields, phonons or spin–orbit coupling", "program": "dft", "known_error": "In our tests on 54 crystals with direct gaps over 1.2 eV, it missed the refractive index measured below the gap by 3% on average, while Abbe numbers were about a quarter too high, and absorption near the edge was often only half the measured."}, "notes": ["The remaining notes are on the crystal's structure and ground state.", "The gap in r²SCAN is typically 20 to 30% too narrow, by our tests."], "structure": {"cell": {"a": 8.579, "c": 20.017}, "sites": [["Na", "18e", 0.3326, 0, 0.25], ["Sc", "12c", 0, 0, 0.1726], ["B", "18e", 0.6597, 0, 0.25], ["O", "18e", 0.8207, 0, 0.25], ["O", "36f", 0.0303, 0.2204, 0.1251]], "relaxed_in": "r²SCAN", "starting_structure": "a measured one from the Crystallography Open Database"}, "values": {"refractive_index_at_long_wavelengths": 1.63, "electronic_permittivity": 2.66, "refractive_index_at_589_nm": 1.65, "refractive_index_at_589_nm_by_polarisation": {"across c": 1.66, "along c": 1.63}, "birefringence_at_long_wavelengths": 0.028, "birefringence_at_589_nm": 0.03, "abbe_number": 46, "onset_of_direct_absorption_at_1_per_μm_eV": 6.39, "onset_above_band_gap_eV": 1.0, "onset_of_direct_absorption_at_10_per_μm_eV": 6.76, "direct_absorption_at_589_nm_per_μm": 0, "efficiency_of_an_ideal_solar_cell_0.5_μm_thick_by_direct_absorption_percent": 0.0}, "ground_state": {"method": "r²SCAN", "program": "dft", "energy_above_hull_meV_per_atom": 4, "magnetic_order": "none"}, "notes_on_the_results": {"notes": ["Every transition is moved up by 1.14 eV, which makes the least direct gap 5.39 eV, as in HSE06. That is also its band gap.", "The transition across r²SCAN's least direct gap, at Γ, is forbidden or nearly so: its Kane energy 2|p|²/m is under 0.01 eV. The first transition at that point whose mean Kane energy is 1 eV or more lies 1.39 eV higher.", "Direct absorption that is under 1 per μm, but can still matter in a thick piece, begins at the least direct gap of 5.39 eV.", "The polarisations' onsets lie close together: their spread, from where one reaches 1 per μm to where all do, is 0.07 eV.", "Up to 12 eV, the mean ε₂, smoothed, has peaks of 3.5 at 7.5 eV and 2.5 at 9.5 eV.", "The onsets share the error of HSE06's gap. In our tests on crystals other than halides to which it gave 4 to 6 eV, HSE06 missed 14 measured band gaps by 0.4 eV on average, nearly always too narrow, and 28 edges of absorption by as much, either way."]}, "run_times": {"this_property": ["HSE06 single point with band energies (34 atoms, 16 k-points, bands at 2 k-points): 21 s on 16 vCPUs (AMD EPYC).", "r²SCAN single point with independent-particle optics, 2 runs (34 atoms, 50 k-points): 33 s (1 k-point for the optics, 76 empty bands) and 15 min (115 empty bands) on 4 vCPUs (AMD EPYC).", "Together these used 67 vCPU-minutes."]}}